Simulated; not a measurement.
{"formula": "CsSc2Br6", "space_group": "C2/m", "property": "electric field gradients and quadrupole couplings", "method": {"name": "r²SCAN+rVV10", "program": "dft", "known_error": "In our tests on 74 crystals, none a known magnet or with a U, 83 quadrupole couplings lay typically 10% from the measured ones, but small ones can be far off, and in four salts with nearly degenerate d orbitals Fe's Mössbauer splittings were mostly 1.6 to 3 times too large."}, "notes": ["The gradients are for atoms at rest. Vzz is the tensor's principal value of largest size. A coupling is the size of eQVzz/h, for the isotope's tabulated quadrupole moment Q (Stone, IAEA, INDC(NDS)-0833, 2021). A site's number counts its element's sites in the structure's order.", "The gradients are those of the magnetic state, whose order, uneven filling of the orbitals or slight distortion can give a site a gradient or an asymmetry that the structure's symmetry forbids. Where it makes a site's atoms differ, the largest is given. An NQR line leaves out the hyperfine field of that order, which would split it.", "The remaining notes are on the crystal's structure and ground state.", "Without a U, the gap in r²SCAN+rVV10 of a compound with moments on an open d shell can be several times too narrow.", "r²SCAN+rVV10 can choose the wrong magnetic order, or give one to a crystal that really has none."], "values": {"sites": {"Cs": {"Vzz_1e21_V_per_m2": -7.6, "asymmetry": 0.18, "isotope": "133Cs", "quadrupole_coupling_size_MHz": 0.631, "highest_NQR_line_MHz": 0.135}, "Sc": {"Vzz_1e21_V_per_m2": 2.14, "asymmetry": 0.31, "isotope": "45Sc", "quadrupole_coupling_size_MHz": 11.4, "highest_NQR_line_MHz": 2.42}, "Br1": {"Vzz_1e21_V_per_m2": -9.7, "asymmetry": 0.68, "Vzz_axis": "at 89° to its shortest bond (to Sc)", "isotope": "79Br", "quadrupole_coupling_size_MHz": 72.4, "highest_NQR_line_MHz": 38.9}, "Br2": {"Vzz_1e21_V_per_m2": -11.9, "asymmetry": 0.27, "Vzz_axis": "at 88° to its shortest bond (to Sc)", "isotope": "79Br", "quadrupole_coupling_size_MHz": 88.8, "highest_NQR_line_MHz": 45.0}}}, "structure": {"cell": {"a": 6.8, "b": 11.551, "c": 8.437, "beta": 93.12}, "sites": [["Cs", "2a", 0, 0, 0], ["Sc", "4h", 0, 0.3486, 0.5], ["Br", "4i", 0.3724, 0, 0.7086], ["Br", "8j", 0.164, 0.1761, 0.3235]], "relaxed_in": "r²SCAN+rVV10", "starting_structure": "a calculated one from the Alexandria database"}, "ground_state": {"method": "r²SCAN+rVV10", "program": "dft", "energy_above_hull_meV_per_atom": 41, "magnetic_order": "antiferromagnetic"}, "notes_on_the_results": {"notes": ["By Löwdin's projections, Br1's p orbital along the axis of Vzz holds 1.87 electrons, and the two across it 1.78 each on average; Br2's p orbital along the axis of Vzz holds 1.90 electrons, and the two across it 1.78 each on average. These counts move charge from anions to cations, so they compare only between sites with like neighbours, and to about 0.03 electron. In our tests an imbalance of under 0.2 electron followed the gradient poorly.", "The remaining notes are on the crystal's structure and ground state.", "The crystal's relaxation began in space group P-31m with 9 atoms in the primitive cell, and didn't keep that symmetry."]}, "run_times": {"this_property": ["r²SCAN+rVV10 single point with electric field gradients (18 atoms, 60 k-points, spin-polarised): 34 s on 16 vCPUs (Intel Xeon).", "r²SCAN+rVV10 single point (18 atoms, 60 k-points, spin-polarised): 52 s on 16 vCPUs (Intel Xeon).", "Together these used 23 vCPU-minutes."]}}